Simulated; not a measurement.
{"formula": "TbB2", "space_group": "P6/mmm", "property": "relaxed structure and ground state", "method": {"name": "optB86b-vdW", "program": "VASP 6.6.1", "in_general": "The crystal is relaxed with density functional theory in VASP, a plane-wave PAW code, using optB86b-vdW, a nonlocal van der Waals functional, with spin. DFT starts from a learned potential's guess (PET-MAD or PET-OMat) where that lies near the starting structure, and from the starting structure too where the guess goes far. A few collinear magnetic orders are tried wherever a moment survives, and the relaxation keeps the starting symmetry unless such an order lowers it. All this is at 0 K, for perfectly ordered crystals, without zero-point energy, spin–orbit coupling or a Hubbard U. VASP gives the energies, forces and stresses, and our own optimiser moves the atoms and the cell, with the stress corrected for the finite cutoff.", "caveats": ["Holding 4f in the core can leave false steps in formation energy against La and Lu, which keep it in the valence. We haven't measured them in optB86b-vdW. A frozen 4f shell overstates the lanthanides' contraction. In our r²SCAN tests against measured cells, insulators' volumes were typically 2% too large with Pr or Nd and 1 to 2% too small with Dy to Tm, against 0.5% too large with Y, La or Lu.", "Our PAW files hold the 4f electrons of Tb in the core, as those of a trivalent ion, so its 4f moments and levels are left out unless a method treats that shell by name."]}, "notes": ["Tb is calculated as trivalent, with its 4f electrons held in the core, so their moment and levels are left out.", "Holding 4f in the core can leave false steps in formation energy against La and Lu, which keep it in the valence. We haven't measured them in optB86b-vdW. A frozen 4f shell overstates the lanthanides' contraction. In our r²SCAN tests against measured cells, insulators' volumes were typically 2% too large with Pr or Nd and 1 to 2% too small with Dy to Tm, against 0.5% too large with Y, La or Lu."], "values": {"volume_Å3_per_atom": 12.19, "density_g_per_cm3": 8.2, "formation_energy_eV_per_atom": -0.607, "band_gap_eV": 0.0, "magnetic_order_without_4f_moments": "none"}, "structure": {"cell": {"a": 3.293, "c": 3.892}, "sites": [["Tb", "1a", 0, 0, 0], ["B", "2d", "1/3", "2/3", 0.5]], "relaxed_in": "optB86b-vdW", "starting_structure": "a measured one from the Crystallography Open Database", "before_relaxation": {"space_group": "P6/mmm", "cell": {"a": 3.296, "c": 3.889}, "sites": [["Tb", "1a", 0, 0, 0], ["B", "2d", "1/3", "2/3", 0.5]]}}, "measured": ["Measured at an unlisted temperature: a = 3.296 Å and c = 3.889 Å (High Temperatures-High Pressures 22, 453, 1990; COD 1510844). The relaxed volume is 0.1% smaller."], "notes_on_the_results": {"notes": ["Relaxed TbB₂: space group P6/mmm, 3 atoms in the primitive cell, 12.19 Å³ per atom, 8.20 g/cm³", "Neighbours: Tb has 12 B at 2.72 Å and 6 Tb at 3.29 Å. B has 3 B at 1.90 Å and 6 Tb at 2.72 Å.", "Formation energy: −0.607 eV per atom, from hcp Tb (space group P6_3/mmc) and α-rhombohedral B (space group R-3m).", "Magnetism: no moments. No lower state came from starting with parallel spins. Tb's 4f moment is left out, since its 4f electrons are held in the core.", "Band gap (optB86b-vdW): none, so it is a metal. The density of states at the Fermi level, averaged over about 0.1 eV, is 0.38 per eV per atom."]}, "run_times": {"this_calculation": ["VASP, optB86b-vdW single point, 3 runs (3 atoms, light settings): from 10 s (180 k-points, spin-polarised) to 14 s (800 k-points) on 16 vCPUs, summing to 36 s.", "The learned potential PET-OMat, finite-difference Hessian to precondition DFT's relaxation, 2 runs (3 atoms): 10 to 11 s each on 4 vCPUs (AMD EPYC).", "VASP, optB86b-vdW relaxation, 2 runs (3 atoms, 3 steps): 29 s (648 k-points) and 46 s (3,584 k-points) on 16 vCPUs (AMD EPYC).", "VASP, optB86b-vdW single point with band energies (3 atoms, 1,440 k-points, bands at 248 k-points): 24 s on 16 vCPUs (Intel Xeon).", "Together these used 37 vCPU-minutes."]}}